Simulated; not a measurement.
{"formula": "Li3Y2ScSe6", "space_group": "C2/m", "property": "refractive index and optical absorption", "method": {"name": "r²SCAN by independent particles, moved to HSE06's gap, without excitons, local fields, phonons or spin–orbit coupling", "program": "dft", "known_error": "In our tests on 54 crystals with direct gaps over 1.2 eV, it missed the refractive index measured below the gap by 3% on average, while Abbe numbers were about a quarter too high, and absorption near the edge was often only half the measured."}, "notes": ["The onsets share the error of HSE06's gap. In our tests on 150 semiconductors to which it gave 1 to 4 eV, HSE06 missed the measured gap by 0.3 eV on average, and was up to about 1 eV too narrow in ionic ones.", "Coordinates of k are in the reciprocal axes of the conventional cell.", "The remaining notes are on the crystal's structure and ground state.", "The gap in r²SCAN is typically 20 to 30% too narrow, by our tests."], "caution": "Some of these results are doubtful; see the notes after them.", "values": {"refractive_index_at_long_wavelengths": 2.5, "electronic_permittivity": 6.23, "refractive_index_at_589_nm": 2.69, "refractive_index_at_589_nm_by_polarisation": {"perpendicular to the ab plane": 2.57, "along b": 2.74, "along a": 2.74}, "birefringence_at_long_wavelengths": 0.118, "birefringence_at_589_nm": 0.17, "abbe_number": null, "onset_of_direct_absorption_at_1_per_μm_eV": 3.23, "onset_above_band_gap_eV": 0.93, "onset_of_direct_absorption_at_10_per_μm_eV": 3.37, "direct_absorption_at_589_nm_per_μm": 0, "efficiency_of_an_ideal_solar_cell_0.5_μm_thick_by_direct_absorption_percent": 2.1}, "structure": {"cell": {"a": 6.926, "b": 11.997, "c": 6.859, "beta": 109.61}, "sites": [["Li", "2a", 0, 0, 0], ["Li", "4g", 0, 0.3369, 0], ["Y", "4h", 0, 0.167, 0.5], ["Sc", "2d", 0, 0.5, 0.5], ["Se", "4i", 0.2609, 0, 0.7463], ["Se", "8j", 0.2433, 0.3395, 0.7487]], "relaxed_in": "r²SCAN", "starting_structure": "a calculated one from the Alexandria database"}, "ground_state": {"method": "r²SCAN", "program": "dft", "energy_above_hull_meV_per_atom": 6, "magnetic_order": "none"}, "notes_on_the_results": {"notes": ["Every transition is moved up by 0.52 eV, which makes the least direct gap 2.86 eV, as in HSE06. The band gap in HSE06 is 2.30 eV, and without phonons nothing is absorbed between the two.", "The transition across r²SCAN's least direct gap, at a point near k = (0, 0.77, 0), is forbidden or nearly so: its Kane energy 2|p|²/m is under 0.01 eV. The first transition at that point whose mean Kane energy is 1 eV or more lies 0.77 eV higher.", "Direct absorption that is under 1 per μm, but can still matter in a thick piece, begins at the least direct gap of 2.86 eV.", "The polarisations' onsets lie close together: their spread, from where one reaches 1 per μm to where all do, is 0.05 eV.", "Up to 10 eV, the mean ε₂, smoothed by 0.1 eV, has peaks of 11 at 3.7 eV and 8.3 at 6.0 eV.", "The mean index rises by 0.1803 from 656 to 486 nm, for an Abbe number of 9.4, which doesn't count, since with phonons the crystal would absorb some of that light across its indirect gap.", "Sunlight (AM1.5G) offers 9.0 mA/cm² above the band gap of 2.30 eV, of which a film 500 nm thick on a mirror, with no reflection at its front, absorbs 1.2 by direct transitions. With only the radiative loss of a perfect absorber with that gap, a film's efficiency would be 2.1%. With so indirect a gap a real film also absorbs with a phonon's help, as silicon does, and could be far more efficient.", "Spin–orbit coupling, which is left out, narrows the band gap by 0.13 eV, but hardly changes the least direct one."]}, "run_times": {"this_property": ["HSE06 single point with band energies (12 atoms, 36 k-points, bands at 4 k-points): 39 s on 16 vCPUs (Intel Xeon).", "r²SCAN single point with independent-particle optics (12 atoms, 4×4×4 k-mesh, 135 bands, k·p interpolation between the k-points): 2.0 min on 4 vCPUs (Intel Xeon).", "r²SCAN single point with independent-particle optics (12 atoms, 4×4×4 k-mesh, 1 k-point for the optics, 36 empty bands): 19 s on 4 vCPUs (AMD EPYC).", "Together these used 20 vCPU-minutes."]}}